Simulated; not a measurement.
{"formula": "Sr3CaSn4O12", "space_group": "Pm", "property": "effective masses", "method": {"name": "r²SCAN without spin–orbit coupling or phonons, as the bare bands' conductivity masses, averaged over each edge's carriers at 300 K", "program": "The DFT code and BoltzTraP2 26.3.1", "known_error": "In our tests against HSE06 with spin–orbit coupling, r²SCAN's mean masses were 8% off for the electrons of 12 semiconductors and 13% off for the holes of nine, which were mostly too light."}, "notes": ["A carrier's mass is the harmonic mean over directions.", "The distance to the next band is the least at one k-point, among the states within 0.1 eV of the edge.", "Coordinates of k are in the reciprocal axes of the conventional cell.", "The remaining notes are on the crystal's structure and ground state.", "The gap in r²SCAN is typically 20 to 30% too narrow, by our tests."], "structure": {"cell": {"a": 5.672, "b": 8.047, "c": 5.721, "beta": 89.93}, "sites": [["Sr", "1a", 0, 0, 0], ["Sr", "1a", 0.4836, 0, 0.4932], ["Sr", "1b", 0.4975, 0.5, 0.5594], ["Ca", "1b", 0.9841, 0.5, 0.0738], ["Sn", "2c", 0.4922, 0.2523, 0.0279], ["Sn", "2c", 0.993, 0.2517, 0.5307], ["O", "1a", 0.5627, 0, 0.0372], ["O", "1a", 0.9206, 0, 0.5507], ["O", "1b", 0.0632, 0.5, 0.4916], ["O", "1b", 0.4007, 0.5, 0.0158], ["O", "2c", 0.2069, 0.2113, 0.244], ["O", "2c", 0.2836, 0.2151, 0.7393], ["O", "2c", 0.708, 0.288, 0.3127], ["O", "2c", 0.787, 0.299, 0.8224]], "relaxed_in": "r²SCAN", "starting_structure": "a calculated one from the Materials Project"}, "values": {"electron_mass_mₑ": 0.39, "electron_masses_by_direction_mₑ": {"at 3° from c": 0.35, "along b": 0.39, "at 3° from the normal to the bc plane": 0.42}, "electron_density_of_states_mass_mₑ": 0.38, "effective_density_of_conduction_states_at_300_K_per_cm3": 5.9e+18, "conduction_bottom_at": "Γ", "distance_to_the_next_conduction_band_eV": 2.7, "hole_mass_mₑ": 2.6, "hole_masses_by_direction_mₑ": {"at 15° from [101]": 2.1, "along b": 2.4, "at 15° from [10−1]": 3.5}, "hole_density_of_states_mass_mₑ": 3.5, "effective_density_of_valence_states_at_300_K_per_cm3": 1.6e+20, "valence_top_at": "zone-boundary point k = (0.5, 0, 0.5)", "distance_to_the_next_valence_band_eV": 0.01}, "ground_state": {"method": "r²SCAN", "program": "dft", "energy_above_hull_meV_per_atom": 8, "magnetic_order": "none"}, "run_times": {"this_property": ["r²SCAN single point with band energies, 6 runs (20 atoms, 36 k-points): from 19 s (bands at 65 k-points) to 35 s (bands at 320 k-points) on 16 vCPUs (AMD EPYC), summing to 3.0 min.", "BoltzTraP2, band interpolation and Boltzmann transport (20 atoms, 11 bands, 680 irreducible k-points): 47 s on 4 vCPUs (AMD EPYC).", "Together these used 50 vCPU-minutes."]}}